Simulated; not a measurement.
{"material": "WAs2", "space_group": "C2/m (12)", "method": "Plane-wave PAW DFT in our DFT code, on a perfect, fully ordered crystal, which may really be disordered, or stable only at another pressure or temperature. The main method, r²SCAN, relaxed it at 0 K within its space group, and searched its primitive cell for a lower electronic or magnetic state. Its Fermi surface is in r²SCAN, PBEsol, LAK (the meta-GGA of Lebeda, Aschebrock and Kümmel), HSE06 and r²SCAN with spin–orbit coupling, all from that structure and any moments, with no further search. Spin–orbit coupling is left out unless it's named. The interpolated bands were cut into sheets at a row of energies, for a thermal mean at 295 K, and Chambers's formula was summed over the electrons' semiclassical orbits on them, without magnetic breakdown. Except in any section on phonons, the scattering isn't calculated. Every state is assumed to have either the same mean free path λ or the same relaxation time, whose size then cancels from the weak-field Hall coefficient.", "definitions": "The Hall tensor R is that of E = (R B) × J, and is negative for electrons. Its mean is a third of its trace. The Hall density is 1/|eR|, from that mean, and counts the carriers only for a single round pocket. ρλ is the resistivity times an equal path, and its mean is that of the mean conductivity. The Hall mobility is the size of the mean R over the mean resistivity, so in an anisotropic metal it mixes directions. It's left out where the anisotropy is extreme, or puts it above the mobility for every choice of axes. The ballistic conductance is per area of the named plane. x lies along a, y in the plane of a and b, and z at right angles to both.", "tests": "Our tests, as shares of a Hall tensor's largest component (or of 0.5e-10 m³/C, if that is more), for assumed scattering: in the main method, finer meshes and sheets moved about 4,000 metals' tensors at 0 K by a median 0.3%, about one in 100 by over 10%, and the worst by 56%. Our own sum over the triangles stands in for the orbits where the usual sheets failed, where ρλ differs over tenfold between directions, or where the tensors at 0 and 295 K lie very far apart. In PBEsol, VASP with BoltzTraP2 repeated 131 cells of up to 8 atoms within a median 2.5% for equal paths and 5% for equal times, though a tenth were over about 20% off, and the worst 73%. The finer settings moved the mean transverse magnetoresistance at 100 T nm by a median 0.3% of itself and up to 20%, where it's over 0.001%. HSE06's k-mesh is twice as coarse as the others', and neither it nor the phonons' meshes were tested.", "lab_check": "Our Hall coefficients missed their lab check, which was fixed beforehand for equal paths. In 15 nonmagnetic compounds at room temperature, two of them silicides and none an aluminide, the main method's differed from the measured ones by a median 59%, with one sign wrong, and 5 of 14 elements' signs were wrong too. For equal times the compounds' differed by 57%, with no sign wrong. With the phonons' own scattering they differed by 39%, with no sign wrong, in the 14 that gave a value. Most of the measurements are of films or were read off figures, and three doubtful ones were left out. Other studies of three of our worst misses, which we looked for only afterwards, differ from those used by up to tenfold and lie nearer to ours, so these figures may overstate our errors up to twofold.", "doubts": ["Some of these results are doubtful; see the notes after them."], "with_the_phonons'_scattering": "Its phonons weren't calculated, so its stability is unchecked too.", "Hall_coefficient_at_295_K_for_assumed_scattering_1e-10_m3_C": {"r²SCAN": {"equal_mean_free_paths": {"xx": -2.73, "xz": 0.843, "yy": 0.712, "zx": 1.74, "zz": -2.01, "mean": -1.34}, "equal_relaxation_times": {"xx": -2.88, "xz": -0.094, "yy": -0.201, "zx": -0.338, "zz": -1.14, "mean": -1.41}}, "PBEsol": {"equal_mean_free_paths": {"xx": -2.52, "xz": 0.897, "yy": -0.44, "zx": 1.79, "zz": -2.56, "mean": -1.84}, "equal_relaxation_times": {"xx": -3.03, "xz": 0.189, "yy": -0.742, "zx": 0.376, "zz": -1.83, "mean": -1.86}}, "LAK": {"equal_mean_free_paths": {"xx": -2.93, "xz": 1.0, "yy": 1.36, "zx": 2.08, "zz": -2.3, "mean": -1.29}, "equal_relaxation_times": {"xx": -3.4, "xz": -0.252, "yy": -0.414, "zx": -0.645, "zz": -1.54, "mean": -1.79}}, "HSE06": {"equal_mean_free_paths": {"xx": -2.16, "xz": 0.797, "yy": 2.87, "zx": 1.37, "zz": -3.19, "mean": -0.824}, "equal_relaxation_times": {"xx": -2.9, "xz": -1.03, "yy": -0.143, "zx": -2.45, "zz": -2.71, "mean": -1.92}}, "r²SCAN with spin–orbit coupling": {"equal_mean_free_paths": {"xx": -1.67, "xz": 1.45, "yy": 0.692, "zx": 3.04, "zz": -2.18, "mean": -1.05}, "equal_relaxation_times": {"xx": -0.636, "xz": 1.03, "yy": -1.16, "zx": 2.63, "zz": 0.166, "mean": -0.542}}}, "its_mean_for_equal_paths": {"sign": "All 5 methods with a value have it negative, though they share that assumption.", "range_across_methods_1e-10_m3_C": 1.02, "as_percent_of_their_mean_size": 80.0}, "from_that_mean": {"r²SCAN": {"sign": "as of electrons", "Hall_density_1e22_per_cm3": 4.64, "Hall_density_per_atom": 0.79, "Hall_mobility_for_each_nm_of_path_cm2_V_s": 0.573}, "PBEsol": {"sign": "as of electrons", "Hall_density_1e22_per_cm3": 3.4, "Hall_density_per_atom": 0.578, "Hall_mobility_for_each_nm_of_path_cm2_V_s": 0.842}, "LAK": {"sign": "as of electrons", "Hall_density_1e22_per_cm3": 4.84, "Hall_density_per_atom": 0.824, "Hall_mobility_for_each_nm_of_path_cm2_V_s": 0.513}, "HSE06": {"sign": "as of electrons", "Hall_density_1e22_per_cm3": 7.57, "Hall_density_per_atom": 1.29, "Hall_mobility_for_each_nm_of_path_cm2_V_s": 0.283}, "r²SCAN with spin–orbit coupling": {"sign": "as of electrons", "Hall_density_1e22_per_cm3": 5.94, "Hall_density_per_atom": 1.01, "Hall_mobility_for_each_nm_of_path_cm2_V_s": 0.401}}, "by_band_in_r²SCAN_for_equal_paths": {"about": "The bands near the Fermi level, upwards in energy, but for those with next to no part. Two that a screw axis sticks together on a face of the zone count as one.", "bands": [{"percent_of_the_conductivity": 49.0, "part_of_the_mean_Hall_coefficient_1e-10_m3_C": 6.11}, {"percent_of_the_conductivity": 51.0, "part_of_the_mean_Hall_coefficient_1e-10_m3_C": -7.46}]}, "magnetoresistance": {"about": "The rise of the resistivity in a field, in % and to no finer than 0.001, for equal paths. It depends only on the field times the path. A mean is over fields and currents along x, y and z. These values have no lab check.", "transverse_mean": {"r²SCAN": {"100 T nm": 1.3, "1000 T nm": 48.0}, "PBEsol": {"100 T nm": 1.5, "1000 T nm": 54.0}, "LAK": {"100 T nm": 1.3, "1000 T nm": 46.0}, "HSE06": {"100 T nm": 1.4, "1000 T nm": 48.0}, "r²SCAN with spin–orbit coupling": {"100 T nm": 1.3, "1000 T nm": 47.0}}, "longitudinal_mean": {"r²SCAN": {"100 T nm": 0.71, "1000 T nm": 22.0}, "PBEsol": {"100 T nm": 0.79, "1000 T nm": 24.0}, "LAK": {"100 T nm": 0.7, "1000 T nm": 21.0}, "HSE06": {"100 T nm": 0.82, "1000 T nm": 22.0}, "r²SCAN with spin–orbit coupling": {"100 T nm": 0.68, "1000 T nm": 21.0}}, "in_r²SCAN_at_100_T_nm": {"field along x": {"current along x": 0.89, "current along y": 1.9, "current along z": 1.2}, "field along y": {"current along x": 1.7, "current along y": 0.9, "current along z": 1.1}, "field along z": {"current along x": 0.97, "current along y": 1.1, "current along z": 0.35}}}, "Fermi_surface": {"r²SCAN": {"rho_lambda_1e-16_ohm_m2": {"xx": 29.7, "xz": 0.61, "yy": 38.8, "zx": 0.61, "zz": 14.7, "mean": 23.5}, "mean_speed_1e5_m_s": 4.56, "ballistic_conductance_1e15_S_m2": {"(001)": 0.426, "(100)": 0.319, "(010)": 0.234, "(110)": 0.25, "(101)": 0.394, "(011)": 0.282, "(111)": 0.31}}, "PBEsol": {"rho_lambda_1e-16_ohm_m2": {"xx": 27.5, "xz": 0.311, "yy": 35.4, "zx": 0.311, "zz": 13.7, "mean": 21.8}, "mean_speed_1e5_m_s": 4.43, "ballistic_conductance_1e15_S_m2": {"(001)": 0.455, "(100)": 0.345, "(010)": 0.256, "(110)": 0.271, "(101)": 0.423, "(011)": 0.304, "(111)": 0.335}}, "LAK": {"rho_lambda_1e-16_ohm_m2": {"xx": 31.6, "xz": 1.46, "yy": 42.9, "zx": 1.46, "zz": 15.6, "mean": 25.2}, "mean_speed_1e5_m_s": 4.55, "ballistic_conductance_1e15_S_m2": {"(001)": 0.399, "(100)": 0.293, "(010)": 0.213, "(110)": 0.23, "(101)": 0.365, "(011)": 0.262, "(111)": 0.284}}, "HSE06": {"rho_lambda_1e-16_ohm_m2": {"xx": 34.4, "xz": 2.07, "yy": 53.1, "zx": 2.07, "zz": 18.3, "mean": 29.1}, "mean_speed_1e5_m_s": 4.95, "ballistic_conductance_1e15_S_m2": {"(001)": 0.342, "(100)": 0.258, "(010)": 0.176, "(110)": 0.192, "(101)": 0.311, "(011)": 0.221, "(111)": 0.241}}, "r²SCAN with spin–orbit coupling": {"rho_lambda_1e-16_ohm_m2": {"xx": 33.9, "xz": 0.0239, "yy": 43.4, "zx": 0.0239, "zz": 16.2, "mean": 26.2}, "mean_speed_1e5_m_s": 4.25, "ballistic_conductance_1e15_S_m2": {"(001)": 0.385, "(100)": 0.29, "(010)": 0.208, "(110)": 0.224, "(101)": 0.358, "(011)": 0.253, "(111)": 0.279}}}, "at_0_K": {"Hall_coefficient_1e-10_m3_C": {"r²SCAN": {"equal_mean_free_paths": {"xx": -3.1, "xz": 1.07, "yy": 1.28, "zx": 2.24, "zz": -1.64, "mean": -1.16}, "equal_relaxation_times": {"xx": -2.71, "xz": -0.078, "yy": 0.111, "zx": -0.297, "zz": -0.778, "mean": -1.12}}}, "largest_change_of_a_component_with_finer_meshes_and_sheets_in_r²SCAN": {"equal_mean_free_paths": {"1e-10_m3_C": 0.006, "percent_of_the_largest_component": 0.2}, "equal_relaxation_times": {"1e-10_m3_C": 0.005, "percent_of_the_largest_component": 0.2}}}, "copper_calculated_likewise": {"Hall_coefficient_at_295_K_1e-10_m3_C": {"with_the_phonons'_scattering": {"r²SCAN": -0.399, "PBEsol": -0.389, "RPBE": -0.477}, "equal_mean_free_paths": {"r²SCAN": -0.357, "PBEsol": -0.358, "LAK": -0.35, "HSE06": -0.375}, "equal_relaxation_times": {"r²SCAN": -0.452, "PBEsol": -0.453, "LAK": -0.444, "HSE06": -0.472}}, "transverse_magnetoresistance_at_100_T_nm_percent": {"r²SCAN": 0.027, "PBEsol": 0.027, "LAK": 0.027, "HSE06": 0.028}}, "structure_in_r²SCAN": {"conventional_cell": {"lengths_A": [9.0771, 3.3493, 7.7093], "angles_deg": [90.0, 119.4, 90.0]}, "primitive_vectors_A": [[4.5385, -1.6747, 0.0], [4.5385, 1.6747, 0.0], [-3.7843, 0.0, 6.7166]], "fractional_sites": [["W", 0.1528, 0.1528, 0.2013], ["W", 0.8472, 0.8472, 0.7987], ["As", 0.1453, 0.1453, 0.532], ["As", 0.8547, 0.8547, 0.468], ["As", 0.4035, 0.4035, 0.1069], ["As", 0.5965, 0.5965, 0.8931]]}, "notes_on_the_results": {"doubts": ["In HSE06 the program warned of a possible lower state, with a gap or unpaired spins, though true metals can get that warning too. None was searched for.", "For a field along at least one axis, the Hall coefficient's sign depends on the scattering.", "In r²SCAN its bands' parts of the mean Hall coefficient for equal paths nearly cancel, so unequal scattering could change even its sign.", "In r²SCAN its ρλ differs 2.7-fold between directions, so a polycrystal's Hall coefficient can lie far from this mean."]}, "run_times": ["r²SCAN relaxation of the crystal, with a search for lower electronic states, in our DFT code (6 atoms): 395 s on 32 vCPUs (Intel Xeon).", "r²SCAN Fermi sheets at 295 K, with their orbits in a magnetic field, in our DFT code (6 atoms): 116 s on 16 vCPUs (AMD EPYC).", "r²SCAN Fermi sheets at 0 K, with their orbits in a magnetic field, in our DFT code, 2 runs (6 atoms): 35 to 79 s each on 16 vCPUs (Intel Xeon).", "PBEsol Fermi sheets at 295 K, with their orbits in a magnetic field, in our DFT code (6 atoms): 218 s on 16 vCPUs (Intel Xeon).", "LAK Fermi sheets at 295 K, with their orbits in a magnetic field, in our DFT code (6 atoms): 78 s on 16 vCPUs (AMD EPYC).", "HSE06 Fermi sheets at 295 K, with their orbits in a magnetic field, in our DFT code (6 atoms): 92 s on 16 vCPUs (AMD EPYC).", "r²SCAN with spin–orbit coupling Fermi sheets at 295 K, with their orbits in a magnetic field, in our DFT code (6 atoms): 340 s on 16 vCPUs (Intel Xeon)."]}